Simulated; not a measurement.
{"formula": "La12Fe6Ga", "space_group": "Im-3", "property": "orbital make-up of the electronic states", "method": {"name": "r²SCAN, with Löwdin's projections of the states", "program": "our DFT code", "known_error": "In our tests on 61 crystals, our DFT code and VASP agreed within 0.05 eV on a centre and 1 point on a share nine times in ten, but another choice of orbitals often changes a share by 10 to 60% of itself, and typically moves a centre by 0.1 eV, or by 0.3 for an early metal's d and 0.7 for a metal's p."}, "notes": ["Our DFT code projects the states on free atoms' orbitals, made orthogonal by Löwdin's method, and our own script averages over energy, so counts and shares are approximate.", "A shell's centre is the mean energy of the middle 80% of its filled states, over all its element's atoms, and its marks are the means around their 10% and 90% points. Its count includes its share of the bonds, so a formally empty shell has one too.", "Energies are from the Fermi level, and states are counted down to −12 eV, or −17 for La 5d, Ga 4s and Ga 4p. A shell may have gaps between its marks, so its centre is a mean and needn't be a level. Weight in a distant band can pull a mark far out, and the centre too.", "Densities of states are of both spins, and are converged to about 5%, except beside narrow peaks and in dips. Those at the Fermi level are averaged over about 0.1 eV, so beside a steep edge they take in its tail.", "The rest of the states lies in shells that aren't named, such as most elements' outer s, or in no orbital, as between the atoms. Most metals' empty p shells aren't projected on, so their neighbours' counts and shares take in part of that weight.", "The d shell of La is wide enough to take in part of the neighbours' states, so its weight in the filled states and at the Fermi level can be too high.", "The f shell of La is empty in the free atom, so its count is mixed in from other states, and its weight in the filled states and at the Fermi level depends much on the projection.", "The remaining notes are on the crystal's structure and ground state.", "r²SCAN puts the magnetic metals Cr, Fe and Co too low in energy beside many of their compounds, so one that has been made can seem unstable, most of all where that element is among its competing phases.", "r²SCAN can give a metal moments that are too large, or that the real one lacks, and can choose the wrong order."], "caution": "The crystal's structure or ground state is in some doubt; see the notes after the results.", "values": {"filled_shells": {"La 5d": {"electrons_per_atom": 2.3, "centre_eV": -1.41, "lower_mark_eV": -3.1, "upper_mark_eV": -0.3}, "La 4f": {"electrons_per_atom": 0.1, "centre_eV": -1.08, "lower_mark_eV": -2.7, "upper_mark_eV": -0.2}, "Fe 3d": {"electrons_per_atom": 6.8, "centre_eV": -2.25, "lower_mark_eV": -3.5, "upper_mark_eV": -0.7}, "Ga 4s": {"electrons_per_atom": 1.3, "centre_eV": -5.76, "lower_mark_eV": -5.8, "upper_mark_eV": -4.5}, "Ga 4p": {"electrons_per_atom": 2.3, "centre_eV": -1.16, "lower_mark_eV": -2.2, "upper_mark_eV": -0.4}}, "states_at_the_fermi_level_per_eV_per_atom": 0.99, "mean_states_per_eV_per_atom_in_ranges_from_the_fermi_level": {"−1.5 to 0 eV": 1.18, "−0.3 to 0 eV": 0.8, "0 to 0.3 eV": 1.0, "0 to 1.5 eV": 1.51}, "shares_at_the_fermi_level_percent": {"La 5d": 57, "Fe 3d": 21, "La 4f": 6, "Ga 4p": 2, "the rest": 13}, "states_at_the_fermi_level_per_eV_per_atom_of_its_element": {"La 5d": 0.89, "La 4f": 0.1, "Fe 3d": 0.66, "Ga 4s": 0.049, "Ga 4p": 0.38}}, "structure": {"cell": {"a": 10.246}, "sites": [["La", "24g", 0, 0.1939, 0.2965], ["Fe", "12e", 0.109, 0, 0.5], ["Ga", "2a", 0, 0, 0]], "relaxed_in": "r²SCAN", "starting_structure": "a guess, made by putting other elements into a known structure and scaling its cell"}, "ground_state": {"method": "r²SCAN", "program": "our DFT code", "energy_above_hull_meV_per_atom": 169, "magnetic_order": "antiferromagnetic"}, "notes_on_the_results": {"notes": ["Within 1.5 eV of the Fermi level the density of states, per eV and atom and averaged over about 0.1 eV, is highest (2.00) at +1.35 eV. Within 1.5 eV of the Fermi level it is lowest (0.73) at −0.25 eV.", "The remaining notes are on the crystal's structure and ground state.", "A non-collinear magnetic order, of which none was calculated, is likely to be lower.", "In its magnetic order, a distortion strains the crystal by up to 1.8% and shifts atoms by up to 0.10 Å, which is averaged out in the structure that is given."]}, "run_times": {"this_property": ["Our DFT code, r²SCAN single point with density of states (38 atoms, 4×4×4 k-mesh, 7×7×7 k-mesh for the density of states, spin-polarised): 16 min on 16 vCPUs (AMD EPYC)."]}}